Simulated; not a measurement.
{"series": "On CuCl₂(001), one Cu atom takes one acnac after another", "what_changes": "their number", "about": "These values are gathered from the members' own records, and the series may have further members that aren't given here. A pair of members is compared in the methods that have both. The methods disagree on it if two put it in opposite orders, each by more than any stated margin, and it's otherwise too close to tell if one is within that margin. Signs are counted likewise. A percentage is null where the mean size is within the margin. Agreement between methods doesn't show that they're right.", "quantities": [{"quantity": "the energy to take up the last ligand from its acid, in eV", "methods_and_checks": ["A model of a step in thermal atomic layer etching. Materials and reagents are varied systematically, so this pair needn't be a known or workable etch. Each value is the energy of its equation's right side less the left, so a large positive one is a very unfavourable step. What isn't in square brackets is a gas. Each gas is the one written molecule, though some would condense or form dimers, as those of Al and Ga do strongly. Plane-wave PAW DFT, with no zero-point terms. Learned potentials proposed the structures, r²SCAN+rVV10 converged them, and any other method is a single point on those. RPBE has no dispersion term, so can put a state that dispersion binds, as it does a large adsorbed molecule, far too high. This sort missed our check against the temperatures at which chlorosilanes and TiCl₄ begin to etch fluoride powders, which tests only an order. Over 17 cases, the energy of an atom's whole removal from one flat face in r²SCAN+rVV10 put 28 of 38 like pairs (74%) in the measured order, where the mark was 75% and chance gives 50%. Those cases rest on seven slabs, and no other ligand or sort of surface was tested. With two or more ligands on the atom, one search alone can miss a far lower form. "], "members": [{"member": "1", "note": "[surface] + Hacnac → [Cu with 1 acnac] + HCl. acnac is 4-iminopent-2-en-2-olate. HSE06-D3(BJ), RPBE and rev-vdW-DF2 are less sure here.", "r²SCAN+rVV10": 0.96, "HSE06-D3(BJ)": 1.06, "rev-vdW-DF2": 0.41, "RPBE": 1.03}, {"member": "2", "note": "[Cu with 1 acnac] + Hacnac → [Cu with 2 acnac] + HCl. On the surface CuC₁₀H₁₆N₂O₂ is held as a cation, with a Bader charge of +0.9. With 2 acnac, the Cu atom has moved 4.6 Å from its site, and is already partly removed. On the surface the Cu ion changes its valence. In the surface with 2 acnac on its Cu atom and 2 Cl fewer, the gap has all but closed in r²SCAN+rVV10, and the methods can differ much over that. acnac is 4-iminopent-2-en-2-olate. HSE06-D3(BJ), RPBE and rev-vdW-DF2 are less sure here. Its own record lists a doubt.", "r²SCAN+rVV10": 0.01, "HSE06-D3(BJ)": 0.92, "rev-vdW-DF2": -0.07, "RPBE": 0.08}], "agreement": {"margin": 0.03, "all methods but RPBE": {"on_each_member's_sign": {"agree": 1, "disagree": 1}, "on_each_pair's_order": {"agree": 1, "disagree": 0}}, "all methods": {"on_each_member's_sign": {"agree": 1, "disagree": 1}, "on_each_pair's_order": {"agree": 1, "disagree": 0}}, "HSE06-D3(BJ) against r²SCAN+rVV10": {"on_each_member's_sign": {"agree": 1, "disagree": 0, "too_close_to_tell": 1}, "on_each_pair's_order": {"agree": 1, "disagree": 0}, "mean_difference": 0.505, "mean_absolute_difference_as_percent_of_the_mean_size": 104.1, "mean_absolute_difference_in_changes_between_members_as_percent_of_their_mean_size": 85.3}, "rev-vdW-DF2 against r²SCAN+rVV10": {"on_each_member's_sign": {"agree": 1, "disagree": 0, "too_close_to_tell": 1}, "on_each_pair's_order": {"agree": 1, "disagree": 0}, "mean_difference": -0.315, "mean_absolute_difference_as_percent_of_the_mean_size": 64.9, "mean_absolute_difference_in_changes_between_members_as_percent_of_their_mean_size": 49.5}, "RPBE against r²SCAN+rVV10": {"on_each_member's_sign": {"agree": 1, "disagree": 0, "too_close_to_tell": 1}, "on_each_pair's_order": {"agree": 1, "disagree": 0}, "mean_difference": 0.07, "mean_absolute_difference_as_percent_of_the_mean_size": 14.4, "mean_absolute_difference_in_changes_between_members_as_percent_of_their_mean_size": 0.0}}}, {"quantity": "the energy for the atom to leave with its ligands, in eV", "methods_and_checks": ["A model of a step in thermal atomic layer etching. Materials and reagents are varied systematically, so this pair needn't be a known or workable etch. Each value is the energy of its equation's right side less the left, so a large positive one is a very unfavourable step. What isn't in square brackets is a gas. Each gas is the one written molecule, though some would condense or form dimers, as those of Al and Ga do strongly. Plane-wave PAW DFT, with no zero-point terms. Learned potentials proposed the structures, r²SCAN+rVV10 converged them, and any other method is a single point on those. RPBE has no dispersion term, so can put a state that dispersion binds, as it does a large adsorbed molecule, far too high. This sort missed our check against the temperatures at which chlorosilanes and TiCl₄ begin to etch fluoride powders, which tests only an order. Over 17 cases, the energy of an atom's whole removal from one flat face in r²SCAN+rVV10 put 28 of 38 like pairs (74%) in the measured order, where the mark was 75% and chance gives 50%. Those cases rest on seven slabs, and no other ligand or sort of surface was tested. With two or more ligands on the atom, one search alone can miss a far lower form. "], "members": [{"member": "1", "note": "[Cu with 1 acnac] → [vacancy] + CuCl(acnac). HSE06-D3(BJ), RPBE and rev-vdW-DF2 are less sure here.", "r²SCAN+rVV10": 2.03, "HSE06-D3(BJ)": 2.1, "rev-vdW-DF2": 2.04, "RPBE": 0.04}, {"member": "2", "note": "[Cu with 2 acnac] → [vacancy] + Cu(acnac)₂. On the surface CuC₁₀H₁₆N₂O₂ is held as a cation, with a Bader charge of +0.9. With 2 acnac, the Cu atom has moved 4.6 Å from its site, and is already partly removed. On the surface the Cu ion changes its valence. In the surface with 2 acnac on its Cu atom and 2 Cl fewer, the gap has all but closed in r²SCAN+rVV10, and the methods can differ much over that. HSE06-D3(BJ), RPBE and rev-vdW-DF2 are less sure here. Its own record lists a doubt.", "r²SCAN+rVV10": 2.03, "HSE06-D3(BJ)": 1.27, "rev-vdW-DF2": 2.23, "RPBE": 0.31}], "agreement": {"margin": 0.03, "all methods but RPBE": {"on_each_member's_sign": {"agree": 2, "disagree": 0}, "on_each_pair's_order": {"agree": 0, "disagree": 1}}, "all methods": {"on_each_member's_sign": {"agree": 2, "disagree": 0}, "on_each_pair's_order": {"agree": 0, "disagree": 1}}, "HSE06-D3(BJ) against r²SCAN+rVV10": {"on_each_member's_sign": {"agree": 2, "disagree": 0}, "on_each_pair's_order": {"agree": 0, "disagree": 0, "too_close_to_tell": 1}, "mean_difference": -0.345, "mean_absolute_difference_as_percent_of_the_mean_size": 20.4, "mean_absolute_difference_in_changes_between_members_as_percent_of_their_mean_size": null}, "rev-vdW-DF2 against r²SCAN+rVV10": {"on_each_member's_sign": {"agree": 2, "disagree": 0}, "on_each_pair's_order": {"agree": 0, "disagree": 0, "too_close_to_tell": 1}, "mean_difference": 0.105, "mean_absolute_difference_as_percent_of_the_mean_size": 5.2, "mean_absolute_difference_in_changes_between_members_as_percent_of_their_mean_size": null}, "RPBE against r²SCAN+rVV10": {"on_each_member's_sign": {"agree": 2, "disagree": 0}, "on_each_pair's_order": {"agree": 0, "disagree": 0, "too_close_to_tell": 1}, "mean_difference": -1.85, "mean_absolute_difference_as_percent_of_the_mean_size": 91.4, "mean_absolute_difference_in_changes_between_members_as_percent_of_their_mean_size": null}}}, {"quantity": "the energy of the whole removal from this site, in eV", "methods_and_checks": ["A model of a step in thermal atomic layer etching. Materials and reagents are varied systematically, so this pair needn't be a known or workable etch. Each value is the energy of its equation's right side less the left, so a large positive one is a very unfavourable step. What isn't in square brackets is a gas. Each gas is the one written molecule, though some would condense or form dimers, as those of Al and Ga do strongly. Plane-wave PAW DFT, with no zero-point terms. Learned potentials proposed the structures, r²SCAN+rVV10 converged them, and any other method is a single point on those. RPBE has no dispersion term, so can put a state that dispersion binds, as it does a large adsorbed molecule, far too high. This sort missed our check against the temperatures at which chlorosilanes and TiCl₄ begin to etch fluoride powders, which tests only an order. Over 17 cases, the energy of an atom's whole removal from one flat face in r²SCAN+rVV10 put 28 of 38 like pairs (74%) in the measured order, where the mark was 75% and chance gives 50%. Those cases rest on seven slabs, and no other ligand or sort of surface was tested. With two or more ligands on the atom, one search alone can miss a far lower form. "], "members": [{"member": "1", "note": "[surface] + Hacnac → [vacancy] + CuCl(acnac) + HCl. HSE06-D3(BJ), RPBE and rev-vdW-DF2 are less sure here.", "r²SCAN+rVV10": 3.0, "HSE06-D3(BJ)": 3.16, "rev-vdW-DF2": 2.44, "RPBE": 1.07}, {"member": "2", "note": "[surface] + 2 Hacnac → [vacancy] + Cu(acnac)₂ + 2 HCl. HSE06-D3(BJ), RPBE and rev-vdW-DF2 are less sure here. Its own record lists a doubt.", "r²SCAN+rVV10": 3.01, "HSE06-D3(BJ)": 3.25, "rev-vdW-DF2": 2.57, "RPBE": 1.41}], "agreement": {"margin": 0.03, "all methods but RPBE": {"on_each_member's_sign": {"agree": 2, "disagree": 0}, "on_each_pair's_order": {"agree": 0, "disagree": 0, "too_close_to_tell": 1}}, "all methods": {"on_each_member's_sign": {"agree": 2, "disagree": 0}, "on_each_pair's_order": {"agree": 0, "disagree": 0, "too_close_to_tell": 1}}, "HSE06-D3(BJ) against r²SCAN+rVV10": {"on_each_member's_sign": {"agree": 2, "disagree": 0}, "on_each_pair's_order": {"agree": 0, "disagree": 0, "too_close_to_tell": 1}, "mean_difference": 0.2, "mean_absolute_difference_as_percent_of_the_mean_size": 6.7, "mean_absolute_difference_in_changes_between_members_as_percent_of_their_mean_size": null}, "rev-vdW-DF2 against r²SCAN+rVV10": {"on_each_member's_sign": {"agree": 2, "disagree": 0}, "on_each_pair's_order": {"agree": 0, "disagree": 0, "too_close_to_tell": 1}, "mean_difference": -0.5, "mean_absolute_difference_as_percent_of_the_mean_size": 16.6, "mean_absolute_difference_in_changes_between_members_as_percent_of_their_mean_size": null}, "RPBE against r²SCAN+rVV10": {"on_each_member's_sign": {"agree": 2, "disagree": 0}, "on_each_pair's_order": {"agree": 0, "disagree": 0, "too_close_to_tell": 1}, "mean_difference": -1.76, "mean_absolute_difference_as_percent_of_the_mean_size": 58.7, "mean_absolute_difference_in_changes_between_members_as_percent_of_their_mean_size": null}}}, {"quantity": "the energy of the whole removal from the bulk crystal, in eV", "methods_and_checks": ["A model of a step in thermal atomic layer etching. Materials and reagents are varied systematically, so this pair needn't be a known or workable etch. Each value is the energy of its equation's right side less the left, so a large positive one is a very unfavourable step. What isn't in square brackets is a gas. Each gas is the one written molecule, though some would condense or form dimers, as those of Al and Ga do strongly. Plane-wave PAW DFT, with no zero-point terms. Learned potentials proposed the structures, r²SCAN+rVV10 converged them, and any other method is a single point on those. RPBE has no dispersion term, so can put a state that dispersion binds, as it does a large adsorbed molecule, far too high. This sort missed our check against the temperatures at which chlorosilanes and TiCl₄ begin to etch fluoride powders, which tests only an order. Over 17 cases, the energy of an atom's whole removal from one flat face in r²SCAN+rVV10 put 28 of 38 like pairs (74%) in the measured order, where the mark was 75% and chance gives 50%. Those cases rest on seven slabs, and no other ligand or sort of surface was tested. With two or more ligands on the atom, one search alone can miss a far lower form. "], "members": [{"member": "1", "note": "[Cu's share of the crystal] + Hacnac → CuCl(acnac) + HCl.", "r²SCAN+rVV10": 1.44, "HSE06-D3(BJ)": 1.56, "rev-vdW-DF2": 1.22, "RPBE": 0.35}, {"member": "2", "note": "[Cu's share of the crystal] + 2 Hacnac → Cu(acnac)₂ + 2 HCl. Its own record lists a doubt.", "r²SCAN+rVV10": 1.45, "HSE06-D3(BJ)": 1.66, "rev-vdW-DF2": 1.34, "RPBE": 0.69}], "agreement": {"margin": 0.03, "all methods but RPBE": {"on_each_member's_sign": {"agree": 2, "disagree": 0}, "on_each_pair's_order": {"agree": 0, "disagree": 0, "too_close_to_tell": 1}}, "all methods": {"on_each_member's_sign": {"agree": 2, "disagree": 0}, "on_each_pair's_order": {"agree": 0, "disagree": 0, "too_close_to_tell": 1}}, "HSE06-D3(BJ) against r²SCAN+rVV10": {"on_each_member's_sign": {"agree": 2, "disagree": 0}, "on_each_pair's_order": {"agree": 0, "disagree": 0, "too_close_to_tell": 1}, "mean_difference": 0.165, "mean_absolute_difference_as_percent_of_the_mean_size": 11.4, "mean_absolute_difference_in_changes_between_members_as_percent_of_their_mean_size": null}, "rev-vdW-DF2 against r²SCAN+rVV10": {"on_each_member's_sign": {"agree": 2, "disagree": 0}, "on_each_pair's_order": {"agree": 0, "disagree": 0, "too_close_to_tell": 1}, "mean_difference": -0.165, "mean_absolute_difference_as_percent_of_the_mean_size": 11.4, "mean_absolute_difference_in_changes_between_members_as_percent_of_their_mean_size": null}, "RPBE against r²SCAN+rVV10": {"on_each_member's_sign": {"agree": 2, "disagree": 0}, "on_each_pair's_order": {"agree": 0, "disagree": 0, "too_close_to_tell": 1}, "mean_difference": -0.925, "mean_absolute_difference_as_percent_of_the_mean_size": 64.0, "mean_absolute_difference_in_changes_between_members_as_percent_of_their_mean_size": null}}}]}